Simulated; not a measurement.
{"formula": "SrPd2As2", "space_group": "I4/mmm", "property": "orbital make-up of the electronic states", "method": {"name": "r²SCAN, with Löwdin's projections of the states", "program": "our DFT code", "known_error": "In our tests on 61 crystals, our DFT code and VASP agreed within 0.05 eV on a centre and 1 point on a share nine times in ten, but another choice of orbitals often changes a share by 10 to 60% of itself, and typically moves a centre by 0.1 eV, or by 0.3 for an early metal's d and 0.7 for a metal's p."}, "notes": ["Our DFT code projects the states on free atoms' orbitals, made orthogonal by Löwdin's method, and our own script averages over energy, so counts and shares are approximate.", "A shell's centre is the mean energy of the middle 80% of its filled states, over all its element's atoms, and its marks are the means around their 10% and 90% points. Its count includes its share of the bonds, so a formally empty shell has one too.", "Energies are from the Fermi level, and states are counted down to −12 eV, or −17 for As 4s and As 4p. A shell may have gaps between its marks, so its centre is a mean and needn't be a level. Weight in a distant band can pull a mark far out, and the centre too.", "Densities of states are of both spins, and are converged to about 5%, except beside narrow peaks and in dips. Those at the Fermi level are averaged over about 0.1 eV, so beside a steep edge they take in its tail.", "The rest of the states lies in shells that aren't named, such as most elements' outer s, or in no orbital, as between the atoms. Most metals' empty p shells aren't projected on, so their neighbours' counts and shares take in part of that weight.", "The empty d shell of Sr is projected on for the shares, and not for the counts.", "The d shell of Sr is wide enough to take in part of the neighbours' states, so its weight at the Fermi level can be too high."], "structure": {"cell": {"a": 4.395, "c": 10.291}, "sites": [["Sr", "2a", 0, 0, 0], ["Pd", "4d", 0, 0.5, 0.25], ["As", "4e", 0, 0, 0.3766]], "relaxed_in": "r²SCAN", "starting_structure": "a calculated one from the Materials Project"}, "values": {"filled_shells": {"Pd 4d": {"electrons_per_atom": 9.3, "centre_eV": -3.21, "lower_mark_eV": -5.0, "upper_mark_eV": -1.3}, "As 4s": {"electrons_per_atom": 1.7, "centre_eV": -11.55, "lower_mark_eV": -12.9, "upper_mark_eV": -5.4}, "As 4p": {"electrons_per_atom": 3.8, "centre_eV": -3.85, "lower_mark_eV": -6.0, "upper_mark_eV": -0.7}}, "states_at_the_fermi_level_per_eV_per_atom": 0.37, "mean_states_per_eV_per_atom_in_ranges_from_the_fermi_level": {"−1.5 to 0 eV": 0.6, "−0.3 to 0 eV": 0.41, "0 to 0.3 eV": 0.36, "0 to 1.5 eV": 0.3}, "shares_at_the_fermi_level_percent": {"As 4p": 40, "Pd 4d": 36, "Sr 4d": 14, "As 4s": 4, "the rest": 6}, "states_at_the_fermi_level_per_eV_per_atom_of_its_element": {"Sr 4d": 0.25, "Pd 4d": 0.33, "As 4s": 0.039, "As 4p": 0.37}}, "ground_state": {"method": "r²SCAN", "program": "our DFT code", "energy_above_hull_meV_per_atom": 1, "magnetic_order": "none"}, "notes_on_the_results": {"notes": ["Within 1.5 eV of the Fermi level the density of states, per eV and atom and averaged over about 0.1 eV, is highest (0.91) at −0.80 eV. It stays above half of that from −1.28 to −0.23 eV. Within 1.5 eV of the Fermi level it is lowest (0.23) at +0.80 eV."]}, "run_times": {"this_property": ["Our DFT code, r²SCAN single point with density of states, 2 runs (5 atoms, 9×9×9 k-mesh, 16×16×16 k-mesh for the density of states): 26 s each on 4 vCPUs (AMD EPYC).", "Of these, the runs added for the analysis of the shells used 1.7 vCPU-minutes.", "Of these, the runs added for the analysis of the Fermi level used 1.7 vCPU-minutes."]}}